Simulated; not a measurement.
{"formula": "BaMnSn2F8", "space_group": "P-1", "property": "magnetic ground state among collinear orders", "method": {"name": "r²SCAN+U+rVV10 (U = 1.7 eV on Mn)", "program": "dft", "known_error": "On oxides and halides with a U in our tests, it told rightly whether a magnet has a net moment or is an antiferromagnet in 158 of 184, missed measured ordered moments by 0.3 μB on average, and gave an order to 10 of 11 that really have none. Its competing phases and elements may have used any of our builds. Put on one zero, their energies agreed within 0.13 meV per atom in nine of ten, but about one magnetic run in fifty ended in another state."}, "notes": ["The moments are spins alone, and a site's is that within a sphere whose radius is about 0.4 of its atom's shortest bond.", "A label such as F2 counts that element's sites, in the structure's order.", "The values with spin–orbit coupling rest on a further run, with no atom moved and the spins started along c. All the others leave it out.", "In our tests on five chlorides and bromides, the gap in r²SCAN with a U was up to 1.5 eV too narrow. We have tested no fluoride, whose gap may be several eV too narrow."], "caution": "Some of these results are doubtful; see the notes after them.", "values": {"magnetic_order": "antiferromagnetic", "kind_of_order_is_decided_in_this_method": true, "net_moment_μB_per_formula_unit": 0.0, "site_moments_μB": {"Mn": [4.19, -4.19], "F2": [0.03, -0.03]}, "with_spin_orbit": {"sizes_of_spin_moments_μB": {"Mn": 4.19}}, "without_it_on_the_same_k_points": {"sizes_of_spin_moments_μB": {"Mn": 4.19}}, "list_of_orders": [{"order": "the ground state's order (spins opposed in all of the Mn–Mn pairs at 4.48 Å, all at 5.96 Å and all at 7.24 Å)", "energy_meV_per_magnetic_atom": -0.7}, {"order": "spins opposed in all of the Mn–Mn pairs at 4.48 Å, all at 5.96 Å and none at 7.24 Å", "energy_meV_per_magnetic_atom": -0.7}, {"order": "spins opposed in all of the Mn–Mn pairs at 4.48 Å, none at 5.96 Å and all at 7.24 Å", "energy_meV_per_magnetic_atom": -0.5}, {"order": "spins opposed in all of the Mn–Mn pairs at 4.48 Å, none at 5.96 Å and none at 7.24 Å", "energy_meV_per_magnetic_atom": -0.5}, {"order": "parallel spins", "energy_meV_per_magnetic_atom": 0}]}, "structure": {"cell": {"a": 4.481, "b": 5.955, "c": 7.242, "alpha": 91.13, "beta": 105.02, "gamma": 87.89}, "sites": [["Ba", "1a", 0, 0, 0], ["Mn", "1b", 0, 0, 0.5], ["Sn", "2i", 0.388, 0.4416, 0.7176], ["F", "2i", 0.0446, 0.7141, 0.2899], ["F", "2i", -0.0284, 0.7516, 0.6881], ["F", "2i", 0.4418, 0.0695, 0.6757], ["F", "2i", 0.5085, 0.7145, 0.0038]], "relaxed_in": "r²SCAN+U+rVV10 (U = 1.7 eV on Mn)", "starting_structure": "a calculated one from the Alexandria database"}, "ground_state": {"method": "r²SCAN+U+rVV10", "program": "dft", "energy_above_hull_meV_per_atom": 76}, "notes_on_the_results": {"notes": ["By their coarse meshes of k-points, the list's energies can be several meV off.", "The lowest orders that were compared lie within 1 meV per magnetic atom of each other, so in this method the crystal would order only below about 10 K, if at all, unless other pairs of spins couple more strongly.", "The crystal's relaxation moved far from the starting structure.", "Spins are opposed in all of the Mn–Mn pairs at 4.48 Å and in all at 5.96 Å. The spins form alternating (1 1 −1) layers, 3.5 Å apart.", "This is the lowest state found from 12 collinear starts. The list's distances and energies, per Mn, are from rougher runs with fewer k-points, on the structure relaxed from parallel spins. With the full k-points, and relaxed only where that promised a gain, this state lies 0.7 meV per Mn below parallel spins. Relaxing this order promised next to no gain, so its structure is the one to which the parallel start relaxed. The list leaves out further states, from −0.3 up."]}}